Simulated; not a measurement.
{"formula": "C24H20FeN10O2", "space_group": "P-1", "property": "magnetic ground state among collinear orders", "method": {"name": "r²SCAN+rVV10", "program": "dft", "known_error": "On insulators without a U in our tests, it told rightly whether a magnet has a net moment or is an antiferromagnet in 124 of 135, missed measured ordered moments by 0.4 μB on average, and gave an order to 9 of 22 that really have none. Its competing phases and elements may have used any of our builds. Put on one zero, their energies agreed within 0.13 meV per atom in nine of ten, but about one magnetic run in fifty ended in another state."}, "notes": ["The moments are spins alone, and a site's is that within a sphere whose radius is about 0.4 of its atom's shortest bond.", "A label such as N1 counts that element's sites, in the structure's order.", "Without a U, the gap in r²SCAN+rVV10 of a compound with moments on an open d shell can be several times too narrow."], "caution": "Some of these results are doubtful; see the notes after them.", "values": {"magnetic_order": "antiferromagnetic", "kind_of_order_is_decided_in_this_method": false, "net_moment_μB_per_formula_unit": 0.0, "site_moments_μB": {"Fe": [3.54, -3.54], "N1": [0.04, -0.04]}, "list_of_orders": [{"order": "the ground state's order (spins opposed in all of the Fe–Fe pairs at 7.88 Å, all at 8.52 Å and none at 9.55 Å)", "energy_meV_per_magnetic_atom": -3.8}, {"order": "spins opposed in all of the Fe–Fe pairs at 7.88 Å, none at 8.52 Å and all at 9.55 Å", "energy_meV_per_magnetic_atom": -3.8}, {"order": "spins opposed in none of the Fe–Fe pairs at 7.88 Å, all at 8.52 Å and none at 9.55 Å", "energy_meV_per_magnetic_atom": -3.6}, {"order": "spins opposed in none of the Fe–Fe pairs at 7.88 Å, none at 8.52 Å and all at 9.55 Å", "energy_meV_per_magnetic_atom": -3.6}, {"order": "parallel spins", "energy_meV_per_magnetic_atom": 0}]}, "structure": {"cell": {"a": 7.884, "b": 8.523, "c": 9.549, "alpha": 101.79, "beta": 106.03, "gamma": 100.29}, "sites": [["Fe", "1a", 0, 0, 0], ["C", "2i", 0.0095, 0.5705, 0.5631], ["C", "2i", 0.06, 0.1744, 0.3365], ["C", "2i", 0.0725, 0.2995, 0.4594], ["C", "2i", 0.1102, 0.5824, 0.7127], ["C", "2i", 0.1159, 0.7128, 0.8283], ["C", "2i", 0.2726, 0.5505, 0.2018], ["C", "2i", 0.3274, 0.7727, 0.403], ["C", "2i", 0.3727, 0.1412, 0.792], ["C", "2i", 0.3716, 0.4683, 0.2923], ["C", "2i", 0.4278, 0.6995, 0.5017], ["C", "2i", 0.417, 0.0114, 0.1543], ["C", "2i", 0.4501, 0.5419, 0.4478], ["O", "2i", 0.0218, 0.1966, 0.9057], ["N", "2i", 0.0286, 0.8319, 0.807], ["N", "2i", 0.2488, 0.6998, 0.2551], ["N", "2i", 0.2846, 0.051, 0.0989], ["N", "2i", 0.3058, 0.2536, 0.7993], ["N", "2i", 0.4311, 0.0093, 0.7687], ["H", "2i", 0.0846, 0.7695, 0.1559], ["H", "2i", 0.1255, 0.223, 0.8682], ["H", "2i", 0.1269, 0.0755, 0.352], ["H", "2i", 0.1501, 0.2954, 0.571], ["H", "2i", 0.1828, 0.4907, 0.7415], ["H", "2i", 0.1917, 0.7219, 0.9445], ["H", "2i", 0.2072, 0.4922, 0.0816], ["H", "2i", 0.3073, 0.894, 0.445], ["H", "2i", 0.3812, 0.3469, 0.239], ["H", "2i", 0.4841, 0.7646, 0.62]], "relaxed_in": "r²SCAN+rVV10", "starting_structure": "a measured one from the Crystallography Open Database"}, "ground_state": {"method": "r²SCAN+rVV10", "program": "dft", "energy_above_hull_meV_per_atom": 235}, "notes_on_the_results": {"notes": ["By their coarse meshes of k-points, the list's energies can be several meV off.", "Its volume ends 7% smaller than in the measured structure from which it began. The calculation leaves out thermal and zero-point expansion.", "Spins are opposed in all of the Fe–Fe pairs at 7.88 Å and in all at 8.52 Å. The spins form alternating (1 −1 0) layers, 6.3 Å apart. With its spins parallel, the net moment is 4.00 μB per formula unit, which counts the spin outside the spheres too.", "This is the lowest state found from nine collinear starts. The list's distances and energies, per Fe, are from rougher runs with fewer k-points, on the structure relaxed from parallel spins. With the two compared states relaxed and with the full k-points, this state lies 3.8 meV per Fe below parallel spins. The list leaves out further states, from −0.2 up.", "Other spin states of Fe were relaxed from the one that is given, of a net 4 μB per Fe, with any net moment held. They kept its symmetry, so another distortion could lower them. The state without spin polarisation lies 3 meV per Fe higher. The state of 2 μB lies 502 meV per Fe higher."]}}